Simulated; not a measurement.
{"formula": "Sc5Ni2Ga5", "space_group": "C2/m", "property": "Bader charges", "method": {"name": "r²SCAN, with Bader's analysis of the density", "program": "our DFT code", "known_error": "In our tests on over 100 crystals, our DFT code's and VASP's mean charges of an element differed by 0.01 e in the median, and by about 0.3 e at most, in perchlorates, where our DFT code's match a calculation with all the electrons."}, "notes": ["Sites are numbered by element in the order of the structure's list, and are given only where an element's atoms differ by 0.05 e or more.", "A Bader charge is not an oxidation state: in a salt it's usually smaller, and in an alloy it also counts how the atoms share the space.", "Our own script averages the atoms' charges, and gives any maximum of the density on a bond between two like atoms of a non-metal or metalloid to those atoms.", "Electrons between the atoms, as in an electride, count as an atom's unless the density has a maximum there."], "values": {"mean_charges_e": {"Sc": 1.46, "Ni": -1.02, "Ga": -1.05}, "charges_of_unlike_sites_e": {"Sc1": 1.45, "Sc2": 1.49, "Sc3": 1.42, "Ga1": -0.86, "Ga2": -1.06, "Ga3": -1.13}, "mean_basin_volumes_Å3": {"Sc": 12.0, "Ni": 17.8, "Ga": 22.5}}, "structure": {"cell": {"a": 14.155, "b": 4.259, "c": 8.807, "beta": 128.41}, "sites": [["Sc", "2a", 0, 0, 0], ["Sc", "4i", 0.1395, 0, 0.8343], ["Sc", "4i", 0.1573, 0, 0.4829], ["Ni", "4i", 0.3422, 0, 0.879], ["Ga", "2d", 0, 0.5, 0.5], ["Ga", "4i", 0.2576, 0, 0.2542], ["Ga", "4i", 0.4781, 0, 0.7766]], "relaxed_in": "r²SCAN", "starting_structure": "a calculated one from the Alexandria database"}, "ground_state": {"method": "r²SCAN", "program": "our DFT code", "energy_above_hull_meV_per_atom": 34, "magnetic_order": "none"}, "run_times": {"this_property": ["Our DFT code, r²SCAN single point with Bader charges (12 atoms, 432 k-points): 22 s on 16 vCPUs (AMD EPYC)."]}}